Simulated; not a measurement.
{"material": "Ni₃Sn₂ with Ag on 4 of 12 Ni sites and Pb on 2 of 8 Sn sites", "family": "alloyed compounds of solder joints and wire bonds", "design": {"compound": "Ni3Sn2", "pad_additive": "Ag", "pad_percent": 30, "solder_additive": "Pb", "solder_percent": 20}, "formula": "Ni4Ag2Sn3Pb", "started_from": "a structure of the plain compound from a list of calculated crystals, which a learned potential may have relaxed", "space_group_of_that_start": "Pnma", "method": "r²SCAN, at 0 K, with the cell and atoms relaxed and without spin–orbit coupling", "check_against_measurements": {"summary": "For plain compounds the change of volume passed its check against diffraction, where differences between two missed by 1.6 percentage points (root mean square, 106 crystals), or 2.1 for those of Fe and Co (19). So did an additive's effect on it in alloys without Fe or Co, missing by 0.8 in 10 series. The heat was compared with calorimetry on 52 crystals, and on 11 additions, whose effects it missed by 3.7 kJ for each mole of atoms, against a bar of 2.5, and the energy above rivals is unchecked.", "properties": {"change of volume": {"bar": "missed, with an error in an additive's effect of 1.01 percentage points in alloys with Fe or Co, the only ones that missed, against a bar of 1 and 1.7 for predicting no change", "least_change_taken_as_resolved": "2.2 percentage points"}, "heat of reaction": {"bar": "missed, with an error in a change of 11 kJ for each mole of atoms, against a bar of 8 and 27 for predicting no change", "least_change_taken_as_resolved": "11.1 kJ/mol of atoms"}}}, "warnings": "The compound is in the lowest of the ordered structures that were tried, which isn't always the one that is known, and it may form only when hot or under pressure. Most measured compounds of Cu, Ni, Fe and Co give out more heat than is calculated, so a positive heat needn't mean that one doesn't form. The rivals are the elements and a list of binary compounds, calculated in the same way, with no solid solutions or ternary compounds. Phonons aren't tested.", "volume_change_on_forming_from_the_solid_elements_percent": -10.15, "heat_of_formation_kJ_per_mole_of_atoms": -6.51, "energy_above_its_rivals_kJ_per_mole_of_atoms": 11.57, "rivals_lowest_mixture_by_shares_of_the_atoms": {"Ag": 0.2, "Pb": 0.1, "Ni3Sn2": 0.5, "NiSn": 0.2}, "largest_move_of_an_atom_on_relaxing_angstrom": 0.31, "largest_strain_of_the_cells_shape_percent": 2.4, "passes_the_test_of_stability": false, "test_of_stability": "On relaxing, no atom moves by over 0.6 Å and the cell's shape strains by at most 12%. The crystal also lies at most 5 kJ for each mole of atoms above its rivals, or, if the compound without additives already lies above its own rivals, at most 5 kJ more than that.", "volume_cubic_angstrom_per_atom": 17.116, "density_g_per_cm3": 9.836, "structure_before_relaxing": {"cell_angstrom": [[5.4181, 0.0, 0.0], [0.0, 7.4456, 0.0], [0.0, 0.0, 8.515]], "symbols": ["Ni", "Ni", "Ag", "Ni", "Ag", "Ag", "Ni", "Ag", "Ni", "Ni", "Ni", "Ni", "Sn", "Sn", "Sn", "Sn", "Sn", "Pb", "Pb", "Sn"], "fractional_positions": [[0.0, 0.34195, 0.12693], [0.5, 0.15805, 0.87307], [0.7542, 0.01385, 0.12473], [0.2542, 0.48615, 0.87527], [0.7458, 0.98615, 0.62473], [0.2542, 0.98615, 0.62473], [0.7458, 0.48615, 0.87527], [0.2458, 0.01385, 0.12473], [0.7542, 0.51385, 0.37527], [0.0, 0.84195, 0.37307], [0.2458, 0.51385, 0.37527], [0.5, 0.65805, 0.62693], [0.0, 0.68929, 0.09657], [0.0, 0.15361, 0.8592], [0.5, 0.34639, 0.1408], [0.5, 0.84639, 0.3592], [0.0, 0.65361, 0.6408], [0.0, 0.18929, 0.40343], [0.5, 0.81071, 0.90343], [0.5, 0.31071, 0.59657]]}, "structure_after_relaxing": {"cell_angstrom": [[5.3652, 0.0, 0.0], [0.0, 7.6171, 0.0], [0.0, 0.0, 8.3767]], "symbols": ["Ni", "Ni", "Ag", "Ni", "Ag", "Ag", "Ni", "Ag", "Ni", "Ni", "Ni", "Ni", "Sn", "Sn", "Sn", "Sn", "Sn", "Pb", "Pb", "Sn"], "fractional_positions": [[0.0, 0.34802, 0.12615], [0.5, 0.17115, 0.87119], [0.75074, 0.02707, 0.13337], [0.25141, 0.48588, 0.87006], [0.74926, 0.97293, 0.63337], [0.25074, 0.97293, 0.63337], [0.74859, 0.48588, 0.87006], [0.24926, 0.02707, 0.13337], [0.75141, 0.51412, 0.37006], [0.0, 0.82885, 0.37119], [0.24859, 0.51412, 0.37006], [0.5, 0.65198, 0.62615], [0.0, 0.67006, 0.10188], [0.0, 0.19463, 0.85818], [0.5, 0.38016, 0.12807], [0.5, 0.80537, 0.35818], [0.0, 0.61984, 0.62807], [0.0, 0.20702, 0.40768], [0.5, 0.79298, 0.90768], [0.5, 0.32994, 0.60188]]}, "additives_sites": "One ordered arrangement, the lowest that the learned potential PET-MAD found on relaxing candidates. It also gave the starting volume.", "run_times": ["search of arrangements with the learned potential PET-MAD (20 atoms): 81 s on 16 vCPUs (Intel Xeon).", "r²SCAN relaxation of the cell, 2 runs (20 atoms): 722 to 3,295 s each on 16 vCPUs (Intel Xeon).", "r²SCAN bands in the DFT code (20 atoms): 96 s on 16 vCPUs (AMD EPYC)."]}